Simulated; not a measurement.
{"fragment": "CH3CH2OH", "formula": "C2H6O", "covered_by": "C2H5*, 5 in the cell, or 4.9 a nm²", "face": "Ru(0001)", "about": "Part of a network of reactions for the thermal atomic layer deposition of Ru on itself. The slab was cut from the crystal at rev-vdW-DF2's lattice (a = 2.711, c = 4.276 Å), and is 6.4 Å thick, with its lowest 50% of atoms held. In rev-vdW-DF2's tests of this slab with Cl, CO and an adatom, a finer k-mesh than the energies' moved an energy of adsorption by up to 0.01 eV (0.5%), a wider cell (where the site was the same) by 0.01 eV (0.6%), and more held layers by 0.07 eV (3.3%), where the percentages are of those energies' mean size.", "method": "Plane-wave PAW DFT in our DFT code. rev-vdW-DF2 made the structures and vibrations, from starts that learned potentials proposed, and r²SCAN+rVV10, optB88-vdW and RPBE are single points on those structures. optB88-vdW is close kin to rev-vdW-DF2, so their agreement shows little. RPBE has no dispersion, so it binds large fragments too weakly, to the slab and to each other. A star marks what is adsorbed. Energies are electronic, with no zero-point energy unless they say so. PET-MAD ran with D3 dispersion. The slab is Ru64, with its lowest 32 atoms held, in a cell of 1.02 nm² by 25 Å, with a dipole correction. Its k-mesh is 2×2 shifted for structures and 3×3 shifted for energies, which are extrapolated from a Gaussian smearing of 0.2 eV. Each energy had a search for lower electronic states. rev-vdW-DF2's also tested for a magnet, and the other methods have spin only where it found one. In a bond or a structure the slab's atoms are marked (s) and the layer's (l), and z is from the slab's highest atom under the layer alone. Atoms count as bonded within 1.22 times the sum of their covalent radii plus 0.1 Å, and hollows of different stacking aren't told apart. Wavenumbers are with the slab held still, so by the reduced mass the stretch of a bond to one of its atoms is too low, by up to about half where that atom is much the lighter. The layer is held still too, so the stretch of a heavy atom's bond to one of its light atoms can be several times too low. The layer's copies are spectators, and whatever the equation names is added to them. Every structure has that same count, which stay whole on the slab but are arranged anew, and its energy is taken against the layer alone, as its own search arranged it, which needn't be the lowest way. What is added can squeeze the spectators into the rest of a small cell, which can cost more than on a wide face at this coverage. Only a metal atom that is added, bare or in a complex, may bond to spectators, and not if one of its ligands is their like. Any other bond to one counts as another species, and so as another step. Whether such a layer would form, or last at a process's temperature, isn't tested here.", "the_layer_alone_in_rev-vdW-DF2": {"copies_by_their_bonds": {"C to 3 Ru; H to 1 Ru": 2, "C to 2 Ru": 1, "C to 3 Ru; H to 1 Ru (×2)": 1, "C to 1 Ru": 1}}, "known_errors": ["Against 9 binding energies of H, O and small molecules on Ru, Rh and Ir, derived from measurements, the mean absolute error was 0.33 eV (29% of the mean size) in rev-vdW-DF2, 0.49 (43%) in r²SCAN+rVV10, 0.33 (29%) in optB88-vdW and 0.29 (25%) in RPBE. In rev-vdW-DF2, all of them were too strong. RPBE's error is mostly that of NH₃ and two alkanes, which it binds too weakly or not at all. In rev-vdW-DF2, 7 differences between them of over 0.2 eV (0.61 on average) were 25% off, and 100% had the right sign. So rev-vdW-DF2 missed our pass mark (0.2 eV and 25%, with differences under 50% off and 85% right in sign). Trends between faces are barely tested. No measured case had a halogen, a precursor or a large ligand, or was on Mo or a compound.", "That check is of clean faces. Among spectators only two values were checked, water's binding among O on Ru and CO's barrier to burning among O on Rh (with 0.44 of a layer, against the measured 0.5), and the mean absolute error was 0.18 eV (20% of the mean size) in rev-vdW-DF2, 0.33 (37%) in r²SCAN+rVV10, 0.18 (21%) in optB88-vdW and 0.27 (30%) in RPBE. These are too few for a pass.", "A lower arrangement may exist. A fragment that is no step's reactant has seldom had such a start.", "Of 161 random states and tops on covered faces, a search twice as long from another seed found one lower by over 0.1 eV for 29 (18%), by 1.12 eV at most, and only a higher one for 25. It found one for 1 of the 2 that had none.", "In 14 random cases with no spin in the narrower cells, VASP's r²SCAN+rVV10 gave the saddles' heights over their two ends within 0.008 eV of this program's on average (1.0% of their mean size), and 0.04 eV at worst."], "search": "The learned potential PET-MAD relaxed 72 starts, and then 48 changes to the lowest. Another learned potential relaxed the lowest again. DFT relaxed 5 of the proposed structures.", "reaction": "CH3CH2OH(g) → CH3CH2OH*", "its_energy_eV": {"covered": {"rev-vdW-DF2": -0.62, "r²SCAN+rVV10": -0.8, "optB88-vdW": -0.7, "RPBE": 0.44, "range": "1.24 eV, 194% of their mean size (0.18 eV without RPBE)", "signs": "differ, but only by RPBE's"}, "clean": {"rev-vdW-DF2": -0.83, "r²SCAN+rVV10": -1.02, "optB88-vdW": -0.88, "RPBE": -0.03}}, "rise_from_the_clean_face_eV": {"rev-vdW-DF2": 0.21, "r²SCAN+rVV10": 0.21, "optB88-vdW": 0.18, "RPBE": 0.47, "range": "0.29 eV, 108% of their mean size (0.03 eV without RPBE)", "signs": "agree"}, "in_rev-vdW-DF2": {"bonded": "O to 1 Ru", "bonded_on_the_clean_face": "O to 1 Ru", "bonds_to_the_slab_Å": {"O8–Ru(s)": [2.34]}, "own_bonds_Å": {"C1–H2": 1.1, "C1–H3": 1.1, "C1–H4": 1.1, "C1–C5": 1.51, "C5–H6": 1.1, "C5–H7": 1.11, "C5–O8": 1.45, "O8–H9": 0.99}, "bader_charge_e": -0.01, "bader_charges_e": {"C1": 0.03, "H2": 0.01, "H3": -0.01, "H4": 0.01, "C5": 0.46, "H6": 0.02, "H7": 0.01, "O8": -1.06, "H9": 0.54}, "work_function_eV": {"the_layer_alone": 3.69, "with_it": 3.38}, "wavenumbers_cm-1": "75 86 131 141 160 189 281 445 515 783 850 1000 1031 1091 1225 1290 1340 1359 1426 1432 1448 2834 2939 2997 3012 3020 3314", "to_the_nearest_spectators_Å": ["H6–H(l) 2.09", "H7–H(l) 2.32", "H7–H(l) 2.62"], "structure_Å": "C1 0.00 0.00 4.41; H2 0.90 -0.20 5.02; H3 -0.07 1.09 4.26; H4 -0.89 -0.33 4.98; C5 0.09 -0.74 3.09; H6 0.16 -1.82 3.24; H7 0.99 -0.43 2.50; O8 -1.09 -0.52 2.29; H9 -1.19 0.45 2.12; Ru(s) -1.09 -0.71 -0.04; H(l) -0.33 -3.34 1.90; H(l) 2.71 1.00 3.10; H(l) 2.69 -2.42 2.59"}, "run_times": ["a search for a fragment's layers with the learned potential PET-MAD (141 atoms): 2,943 s on 16 vCPUs (AMD EPYC).", "anneals by molecular dynamics, and relaxations with a learned potential, and not DFT (99 atoms): 108 s on one shared H100.", "relaxations with a learned potential, and not DFT, 2 runs (99 to 108 atoms): 2 to 4 s each on one shared H100.", "rev-vdW-DF2 relaxation of a slab in our DFT code, 10 runs (99 to 108 atoms): 84 to 347 s each on 16 vCPUs (AMD EPYC, Intel Xeon).", "rev-vdW-DF2 single point on a slab in our DFT code, with a search for lower electronic states, 3 runs (99 to 108 atoms): 53 to 638 s each on 16 vCPUs (AMD EPYC, Intel Xeon).", "a search for a fragment's poses with the learned potential PET-MAD (73 atoms): 153 s on 16 vCPUs (AMD EPYC).", "a search for a fragment's poses among spectators with the learned potential PET-MAD (108 atoms): 558 s on 16 vCPUs (AMD EPYC).", "r²SCAN+rVV10 single point on a slab in our DFT code, with a search for lower electronic states, 2 runs (99 to 108 atoms): 129 to 145 s each on 16 vCPUs (AMD EPYC).", "optB88-vdW single point on a slab in our DFT code, with a search for lower electronic states, 2 runs (99 to 108 atoms): 46 to 132 s each on 16 vCPUs (AMD EPYC, Intel Xeon).", "RPBE single point on a slab in our DFT code, with a search for lower electronic states, 2 runs (99 to 108 atoms): 39 to 47 s each on 16 vCPUs (AMD EPYC).", "rev-vdW-DF2 force constants of an adsorbate by finite differences in our DFT code, 2 runs (108 atoms): 700 to 812 s each on 16 vCPUs (Intel Xeon)."]}